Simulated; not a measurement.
{"formula": "Mg4ZrNb3N8", "space_group": "R-3m", "property": "orbital make-up of the electronic states", "method": {"name": "r²SCAN, with Löwdin's projections of the states", "program": "our DFT code", "known_error": "In our tests on 61 crystals, our DFT code and VASP agreed within 0.05 eV on a centre and 1 point on a share nine times in ten, but another choice of orbitals often changes a share by 10 to 60% of itself, and typically moves a centre by 0.1 eV, or by 0.3 for an early metal's d and 0.7 for a metal's p."}, "notes": ["Our DFT code projects the states on free atoms' orbitals, made orthogonal by Löwdin's method, and our own script averages over energy, so counts and shares are approximate.", "A shell's centre is the mean energy of the middle 80% of its filled states, over all its element's atoms, and its marks are the means around their 10% and 90% points. Its count includes its share of the bonds, so a formally empty shell has one too.", "What a shell has below the lowest energy that is counted, as in the 2s bands of N, O and F, is left out, so its count can be short.", "Energies are from the Fermi level, and states are counted down to −12 eV. A shell may have gaps between its marks, so its centre is a mean and needn't be a level. Weight in a distant band can pull a mark far out, and the centre too.", "Densities of states are of both spins, and are converged to about 5%, except beside narrow peaks and in dips. Those at the Fermi level are averaged over about 0.1 eV, so beside a steep edge they take in its tail.", "The rest of the states lies in shells that aren't named, such as most elements' outer s, or in no orbital, as between the atoms. Most metals' empty p shells aren't projected on, so their neighbours' counts and shares take in part of that weight."], "structure": {"cell": {"a": 6.187, "c": 15.45}, "sites": [["Mg", "3a", 0, 0, 0], ["Mg", "9e", 0.5, 0, 0], ["Zr", "3b", 0, 0, 0.5], ["Nb", "9d", 0.5, 0, 0.5], ["N", "6c", 0, 0, 0.2481], ["N", "18h", 0.1638, 0.8362, 0.0858]], "relaxed_in": "r²SCAN", "starting_structure": "a calculated one from the Alexandria database"}, "values": {"filled_shells": {"Zr 4d": {"electrons_per_atom": 2.2, "centre_eV": -4.98, "lower_mark_eV": -6.9, "upper_mark_eV": -1.9}, "Nb 4d": {"electrons_per_atom": 3.2, "centre_eV": -4.66, "lower_mark_eV": -6.9, "upper_mark_eV": -0.5}, "N 2p": {"electrons_per_atom": 4.4, "centre_eV": -4.54, "lower_mark_eV": -6.7, "upper_mark_eV": -2.7}}, "states_at_the_fermi_level_per_eV_per_atom": 0.26, "mean_states_per_eV_per_atom_in_ranges_from_the_fermi_level": {"−1.5 to 0 eV": 0.12, "−0.3 to 0 eV": 0.25, "0 to 0.3 eV": 0.28, "0 to 1.5 eV": 0.37}, "shares_at_the_fermi_level_percent": {"Nb 4d": 58, "N 2p": 28, "Zr 4d": 7, "the rest": 6}, "states_at_the_fermi_level_per_eV_per_atom_of_its_element": {"Zr 4d": 0.3, "Nb 4d": 0.8, "N 2p": 0.14}}, "ground_state": {"method": "r²SCAN", "program": "our DFT code", "energy_above_hull_meV_per_atom": 84, "magnetic_order": "none"}, "notes_on_the_results": {"notes": ["Within 1.5 eV of the Fermi level the density of states, per eV and atom and averaged over about 0.1 eV, is highest (0.55) at +0.55 eV. Unaveraged, it is under 0.002, as in a gap or a very light band, from about −1.92 to −1.42 eV."]}, "run_times": {"this_property": ["Our DFT code, r²SCAN single point with density of states (16 atoms, 7×7×7 k-mesh, 13×13×13 k-mesh for the density of states): 26 s on 16 vCPUs (Intel Xeon)."]}}